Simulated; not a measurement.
{"formula": "C13H16N2O2", "space_group": "Cc", "property": "orbital make-up of the electronic states", "method": {"name": "r²SCAN+rVV10, with Löwdin's projections of the states", "program": "our DFT code", "known_error": "In our tests on 61 crystals, our DFT code and VASP agreed within 0.05 eV on a centre and 1 point on a share nine times in ten, but another choice of orbitals often changes a share by 10 to 60% of itself, and typically moves a centre by 0.1 eV, or by 0.3 for an early metal's d and 0.7 for a metal's p."}, "notes": ["Our DFT code projects the states on free atoms' orbitals, made orthogonal by Löwdin's method, and our own script averages over energy, so counts and shares are approximate.", "A shell's centre is the mean energy of the middle 80% of its filled states, over all its element's atoms, and its marks are the means around their 10% and 90% points. Its count includes its share of the bonds, so a formally empty shell has one too.", "Energies are from the valence-band top, and states are counted down to −12 eV. A shell may have gaps between its marks, so its centre is a mean and needn't be a level. Weight in a distant band can pull a mark far out, and the centre too.", "The shares of the highest filled and the lowest empty state are means over any states that are degenerate with them. Those within 0.3 eV can differ, since a flatter band nearby can outweigh that state.", "The rest of the states lies in shells that aren't named, such as most elements' outer s, or in no orbital, as between the atoms.", "The remaining notes are on the crystal's structure and ground state.", "In a crystal of molecules, the gap in r²SCAN+rVV10 was typically 35 to 45% narrower than by G₀W₀ in our tests."], "caution": "Some of these results are doubtful; see the notes after them.", "structure": {"cell": {"a": 18.077, "b": 5.048, "c": 12.788, "beta": 102.32}, "sites": [["C", "4a", 0, -0.0124, 0], ["C", "4a", 0.0152, 0.1353, 0.6945], ["C", "4a", 0.0848, 0.0574, 0.0197], ["C", "4a", 0.1002, 0.0702, 0.7137], ["C", "4a", 0.1303, 0.106, 0.6117], ["C", "4a", 0.2253, 0.4087, 0.4073], ["C", "4a", 0.2481, 0.4063, 0.3098], ["C", "4a", 0.2576, 0.4107, 0.9849], ["C", "4a", 0.3001, 0.4109, 0.7892], ["C", "4a", 0.3112, 0.2248, 0.967], ["C", "4a", 0.331, 0.2219, 0.866], ["C", "4a", 0.3449, 0.0533, 0.0587], ["C", "4a", 0.474, 0.4724, 0.6026], ["H", "4a", 0.1051, 0.0277, 0.946], ["H", "4a", 0.0919, 0.2688, 0.039], ["H", "4a", 0.1079, 0.1364, 0.2403], ["H", "4a", 0.1264, 0.3163, 0.5893], ["H", "4a", 0.1321, 0.1939, 0.778], ["H", "4a", 0.1904, 0.054, 0.6257], ["H", "4a", 0.1846, 0.2653, 0.4236], ["H", "4a", 0.2269, 0.2575, 0.2499], ["H", "4a", 0.243, 0.4101, 0.0627], ["H", "4a", 0.3197, 0.4154, 0.7149], ["H", "4a", 0.3712, 0.0176, 0.764], ["H", "4a", 0.4015, 0.1553, 0.4647], ["H", "4a", 0.4677, 0.3993, 0.4329], ["H", "4a", 0.4928, 0.2783, 0.9772], ["H", "4a", 0.5068, 0.1534, 0.1755], ["H", "4a", 0.4923, 0.4066, 0.2651], ["O", "4a", 0.3293, 0.0869, 0.1477], ["O", "4a", 0.381, 0.0435, 0.8438], ["N", "4a", 0.394, 0.1348, 0.541], ["N", "4a", 0.4275, 0.297, 0.623]], "relaxed_in": "r²SCAN+rVV10", "starting_structure": "a measured one from the Crystallography Open Database"}, "values": {"filled_shells": {"C 2p": {"electrons_per_atom": 2.8, "centre_eV": -4.73, "lower_mark_eV": -9.1, "upper_mark_eV": -1.3}, "H 1s": {"electrons_per_atom": 0.7, "centre_eV": -5.35, "lower_mark_eV": -9.9, "upper_mark_eV": -2.5}, "O 2p": {"electrons_per_atom": 4.7, "centre_eV": -3.9, "lower_mark_eV": -8.5, "upper_mark_eV": -0.7}, "N 2p": {"electrons_per_atom": 3.5, "centre_eV": -4.93, "lower_mark_eV": -10.0, "upper_mark_eV": -0.5}}, "shares_within_0.3_eV_of_the_valence_band_top_percent": {"C 2p": 64, "O 2p": 19, "N 2p": 14, "H 1s": 1, "the rest": 1}, "shares_within_0.3_eV_of_the_conduction_band_bottom_percent": {"C 2p": 75, "O 2p": 10, "N 2p": 8, "H 1s": 3, "the rest": 5}, "shares_of_the_highest_filled_state_percent": {"C 2p": 74, "O 2p": 25, "the rest": 1}, "shares_of_the_lowest_empty_state_percent": {"C 2p": 75, "O 2p": 9, "N 2p": 8, "H 1s": 3, "the rest": 5}}, "ground_state": {"method": "r²SCAN+rVV10", "program": "our DFT code", "energy_above_hull_meV_per_atom": 169, "magnetic_order": "none"}, "notes_on_the_results": {"notes": ["What a shell has below the lowest energy that is counted, as in the 2s bands of N, O and F, is left out, so its count can be short. That limit may run through a band here, so the marks and centres of N 2p may depend on it.", "The remaining notes are on the crystal's structure and ground state.", "Its volume ends 8% smaller than in the measured structure from which it began. The calculation leaves out thermal and zero-point expansion."]}, "run_times": {"this_property": ["Our DFT code, r²SCAN+rVV10 single point with density of states (66 atoms, 75 k-points, 720-point k-mesh for the density of states): 8.9 min on 16 vCPUs (Intel Xeon)."]}}